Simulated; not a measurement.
{"formula": "C14H14O4", "space_group": "P2_1", "property": "band gap", "method": {"name": "HSE06, without phonons or spin–orbit coupling, but for the values that name the coupling", "program": "dft", "known_error": "In our tests on crystals of molecules or rare-gas atoms, HSE06's gap was 2 to 4.6 eV narrower than our G₀W₀'s and 3.8 narrower than one measured band gap, though 0.3 above one edge of absorption."}, "notes": ["Coordinates of k are in the reciprocal axes of the conventional cell."], "values": {"band_gap_eV": 4.98, "gap_type": "indirect", "valence_top_at": "zone-boundary point k = (0.5, 0, −0.5)", "conduction_bottom_at": "zone-boundary point k = (0, 0.5, 0.5)", "least_direct_gap_eV": 5.08, "least_direct_gap_at": "zone-boundary point k = (0.5, 0, −0.5)", "band_gap_with_spin_orbit_eV": 4.98}, "structure": {"cell": {"a": 9.129, "b": 5.851, "c": 10.353, "beta": 92.1}, "sites": [["C", "2a", 0.0053, -0.0036, 0.2962], ["C", "2a", 0.0188, 0.2743, 0.6337], ["C", "2a", 0.1484, 0.2241, 0.0251], ["C", "2a", 0.174, 0.1932, 0.6343], ["C", "2a", 0.2114, 0.0198, 0.9861], ["C", "2a", 0.2166, 0.3518, 0.1235], ["C", "2a", 0.2395, 0.6092, 0.6838], ["C", "2a", 0.2876, 0.3835, 0.6218], ["C", "2a", 0.3441, 0.9484, 0.0424], ["C", "2a", 0.3479, 0.2777, 0.1819], ["C", "2a", 0.414, 0.077, 0.1398], ["C", "2a", 0.4344, 0.8587, 0.3901], ["C", "2a", 0.4344, 0.3277, 0.6916], ["C", "2a", 0.4389, 0.5, 0.8067], ["H", "2a", 0.0475, 0.1248, 0.3657], ["H", "2a", 0.0466, 0.2833, 0.9796], ["H", "2a", 0.0891, 0.9703, 0.225], ["H", "2a", 0.1595, 0.915, 0.9111], ["H", "2a", 0.1673, 0.5096, 0.1558], ["H", "2a", 0.187, 0.0623, 0.5609], ["H", "2a", 0.1914, 0.1093, 0.7287], ["H", "2a", 0.2058, 0.7379, 0.6128], ["H", "2a", 0.3059, 0.4151, 0.5198], ["H", "2a", 0.3313, 0.7808, 0.3509], ["H", "2a", 0.3781, 0.4223, 0.8851], ["H", "2a", 0.3951, 0.7929, 0.009], ["H", "2a", 0.4008, 0.3754, 0.2593], ["H", "2a", 0.4377, 0.1533, 0.7295], ["O", "2a", 0.0838, 0.6656, 0.4134], ["O", "2a", 0.1232, 0.573, 0.7709], ["O", "2a", 0.359, 0.6926, 0.7563], ["O", "2a", 0.4344, 0.9637, 0.4908]], "relaxed_in": "r²SCAN+rVV10", "starting_structure": "a measured one from the Crystallography Open Database"}, "ground_state": {"method": "r²SCAN+rVV10", "program": "dft", "energy_above_hull_meV_per_atom": 233, "band_gap_eV": 3.67, "magnetic_order": "none"}, "notes_on_the_results": {"notes": ["Spin–orbit coupling doesn't change the gap in r²SCAN on this structure, and so is taken not to change HSE06's.", "The remaining notes are on the crystal's structure and ground state.", "Its volume ends 6% smaller than in the measured structure from which it began. The calculation leaves out thermal and zero-point expansion."]}, "run_times": {"this_property": ["HSE06 single point with band energies (64 atoms, 12 k-points, bands at 6 k-points): 18 s on 16 vCPUs (AMD EPYC).", "r²SCAN single point, 2 runs (64 atoms): 5 s (18 k-points) and 35 s (72 k-points) on 16 vCPUs.", "r²SCAN single point with band energies, 3 runs (64 atoms, 18 k-points): from 10 s (bands at 24 k-points) to 54 s (bands at 68 k-points) on 16 vCPUs, summing to 1.8 min.", "r²SCAN+SOC single point with band energies (64 atoms, 18 k-points, with a search for the band edges over many further k-points): 76 s on 16 vCPUs (AMD EPYC).", "Together these used 64 vCPU-minutes.", "Of these, the runs added for a study of the band edges with spin–orbit coupling (methods run: r²SCAN, r²SCAN+SOC) used 59 vCPU-minutes.", "A calculation may also rest on runs that weren't added for it."]}}